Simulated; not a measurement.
{"material": "amorphous La₀.₉Al₀.₁O₁.₅ on GaN", "family": "amorphous insulators on GaN and silicon carbide", "design": {"channel": "GaN", "host": "La", "guest": "Al", "share": 0.1, "nitrogen": 0}, "what": "one cell of amorphous La₀.₉Al₀.₁O₁.₅", "formula": "Al4La34O57", "method": "Quenched from the melt with the learned potential PET-MAD, which also gave the vibrations, and relaxed with its cell in r²SCAN (our DFT code). The gap with vibrations is from one snapshot, so its difference from the gap at rest is noisy. A gap is at Γ. It passes over one filled level for every 20 anions, and up to as many empty ones that are spread over fewer than ten atoms. The optical permittivity is from r²SCAN in VASP.", "check_against_measurements": {"summary": "Barriers for holes were compared with 18 photoemission values from three groups, mostly of simple oxides on GaN. A change of insulator within one group's values was 0.63 eV off, against 1.03 eV for predicting no change, but among the metal oxides alone it was hardly better than predicting no change. Barriers for electrons failed the same check (1.6 eV off, no better than no change), and oxynitrides, the interface's own dipole and the other properties are unchecked.", "properties": {"barrier for holes": {"bar": "missed, with an error in a change of 0.63 eV, where 0.5 was allowed and predicting no change gives 1.03", "least_change_taken_as_resolved": "0.65 eV"}}, "failed": {"barrier for electrons": "an error in a change of 1.63 eV, against a bar of 0.50 and 1.60 for predicting no change"}}, "known_limit": "Against 12 measured cases on GaN and SiC, ten of this method's conduction edges were within about 0.8 eV, as often high as low. MgO's was about 3 eV too low, and that of an oxide of Al and Ti 1.5 eV too high. So a change in the barrier for electrons between insulators was no better than predicting none.", "caveats": ["By our own rule, a cell is partly crystallised if its cations' strongest Bragg peak is over half a perfect crystal's. Glassy ones have 0.15 to 0.4 of it, and some lie between.", "The hybrid's gaps of these glasses can miss those of real films by about 2 eV either way. Silica's is 9.9 eV against a measured 8.9 (Afanas'ev and Stesmans, 2000), and MgO's barriers on GaN are 2.3 eV for holes and 0.1 for electrons, against a measured 1.2 and 2.8 (Supardan and colleagues, 2019)."], "quench_ps": 13.8, "partly_crystallised": true, "density_g_cm3": 5.907, "optical_permittivity_zz": 4.154, "gap_ev": {"r2scan": 3.929, "hse06": 4.936, "dielectric_dependent_pbe0": 5.596, "dielectric_dependent_pbe0_with_vibrations": 5.241}, "cations": {"Al": {"anions_around": 4.0, "median_bond_angstrom": 1.757}, "La": {"anions_around": 6.471, "median_bond_angstrom": 2.476}}, "largest_force_left_ev_angstrom": 0.034, "structure_from_learned_potential": {"lattice_angstrom": [[11.923, 0.0, 0.0], [0.0, 11.923, 0.0], [0.0, 0.0, 11.923]], "sites_fractional": [["La", 0.2081, 0.4185, 0.2652], ["O", 0.9934, 0.8396, 0.4266], ["La", 0.6625, 0.2489, 0.8995], ["La", 0.1453, 0.9716, 0.841], ["O", 0.6325, 0.356, 0.7388], ["La", 0.4228, 0.089, 0.6899], ["La", 0.4037, 0.6507, 0.4011], ["O", 0.6195, 0.4096, 0.4691], ["O", 0.344, 0.2924, 0.6561], ["La", 0.8947, 0.88, 0.0399], ["O", 0.0845, 0.5761, 0.2619], ["O", 0.0799, 0.6466, 0.6586], ["O", 0.2702, 0.7825, 0.492], ["La", 0.4348, 0.3563, 0.4872], ["O", 0.3392, 0.014, 0.5169], ["La", 0.1634, 0.0349, 0.151], ["O", 0.2243, 0.4553, 0.7794], ["Al", 0.9333, 0.2192, 0.8737], ["O", 0.6838, 0.5699, 0.1052], ["O", 0.8273, 0.1323, 0.8152], ["O", 0.4178, 0.0802, 0.1467], ["La", 0.6335, 0.8901, 0.5005], ["O", 0.7381, 0.7952, 0.6402], ["La", 0.1792, 0.635, 0.8454], ["La", 0.8856, 0.9885, 0.3559], ["La", 0.9432, 0.1177, 0.6377], ["O", 0.8216, 0.5542, 0.851], ["La", 0.8268, 0.412, 0.718], ["O", 0.1409, 0.1201, 0.6575], ["O", 0.3881, 0.5525, 0.6138], ["O", 0.7517, 0.7778, 0.3837], ["La", 0.7168, 0.9619, 0.7589], ["O", 0.5265, 0.9215, 0.6784], ["O", 0.4162, 0.875, 0.3331], ["La", 0.1805, 0.1609, 0.4645], ["O", 0.2386, 0.816, 0.7571], ["O", 0.8196, 0.5174, 0.3771], ["O", 0.3818, 0.437, 0.1682], ["La", 0.6749, 0.7438, 0.2033], ["La", 0.5579, 0.9851, 0.0386], ["O", 0.0774, 0.2652, 0.237], ["O", 0.0872, 0.9102, 0.0141], ["Al", 0.3811, 0.822, 0.1968], ["O", 0.9911, 0.1206, 0.4468], ["O", 0.2474, 0.604, 0.0219], ["Al", 0.2978, 0.9082, 0.4218], ["O", 0.2631, 0.8773, 0.1354], ["O", 0.7173, 0.9193, 0.1176], ["La", 0.8756, 0.7099, 0.7515], ["O", 0.0439, 0.16, 0.9504], ["O", 0.3281, 0.2481, 0.3495], ["O", 0.9934, 0.9232, 0.7176], ["La", 0.4203, 0.7489, 0.6933], ["O", 0.2085, 0.9953, 0.3403], ["O", 0.8843, 0.7232, 0.1648], ["O", 0.9928, 0.2872, 0.7573], ["O", 0.841, 0.5674, 0.6154], ["La", 0.4452, 0.4429, 0.7743], ["O", 0.4986, 0.8031, 0.11], ["La", 0.9342, 0.6713, 0.3489], ["O", 0.2948, 0.0996, 0.844], ["O", 0.8546, 0.3173, 0.9512], ["O", 0.5798, 0.0764, 0.8609], ["O", 0.966, 0.0236, 0.1855], ["La", 0.4323, 0.5926, 0.0594], ["La", 0.9401, 0.3443, 0.3866], ["O", 0.1114, 0.3584, 0.4709], ["La", 0.6788, 0.4437, 0.2609], ["La", 0.4508, 0.2707, 0.1187], ["O", 0.5109, 0.1708, 0.5261], ["La", 0.6914, 0.215, 0.4887], ["O", 0.5728, 0.2558, 0.2838], ["La", 0.6876, 0.603, 0.5072], ["La", 0.1925, 0.4955, 0.5856], ["O", 0.8618, 0.4007, 0.181], ["O", 0.8037, 0.2007, 0.2986], ["La", 0.8675, 0.5422, 0.0338], ["O", 0.854, 0.2917, 0.5555], ["O", 0.5801, 0.6051, 0.3204], ["O", 0.6559, 0.1641, 0.0933], ["O", 0.7931, 0.8415, 0.8826], ["O", 0.5292, 0.7292, 0.5303], ["O", 0.3355, 0.6827, 0.2186], ["La", 0.9243, 0.2274, 0.1274], ["O", 0.4936, 0.3537, 0.9507], ["O", 0.0208, 0.6697, 0.9564], ["O", 0.7643, 0.0406, 0.565], ["La", 0.1889, 0.2583, 0.7928], ["La", 0.102, 0.8233, 0.5881], ["Al", 0.6756, 0.1547, 0.2396], ["O", 0.2991, 0.4876, 0.4167], ["La", 0.1394, 0.7145, 0.1263], ["O", 0.6458, 0.0428, 0.3341], ["O", 0.4242, 0.6228, 0.8505], ["La", 0.446, 0.0891, 0.348]]}, "structure_after_r2scan": {"lattice_angstrom": [[12.416, 0.409, -0.345], [0.409, 11.491, 0.783], [-0.345, 0.783, 11.394]], "sites_fractional": [["La", 0.1748, 0.4222, 0.2188], ["O", 0.9582, 0.8742, 0.5028], ["La", 0.6868, 0.1824, 0.9058], ["La", 0.1781, 0.9275, 0.8787], ["O", 0.6653, 0.3408, 0.7328], ["La", 0.4254, 0.0508, 0.6722], ["La", 0.4177, 0.6496, 0.3709], ["O", 0.5917, 0.4261, 0.4468], ["O", 0.3692, 0.2579, 0.6324], ["La", 0.9047, 0.9341, 0.022], ["O", 0.0569, 0.557, 0.3604], ["O", 0.063, 0.6563, 0.6002], ["O", 0.2651, 0.7468, 0.4763], ["La", 0.4181, 0.344, 0.4438], ["O", 0.327, 0.9831, 0.503], ["La", 0.1413, 0.0731, 0.1452], ["O", 0.227, 0.442, 0.7479], ["Al", 0.9614, 0.1893, 0.8848], ["O", 0.6681, 0.6801, 0.0563], ["O", 0.8644, 0.0925, 0.8477], ["O", 0.3911, 0.1385, 0.1317], ["La", 0.6465, 0.9126, 0.5245], ["O", 0.7186, 0.8179, 0.697], ["La", 0.1578, 0.5566, 0.8845], ["La", 0.8684, 0.0154, 0.3672], ["La", 0.9435, 0.0867, 0.6508], ["O", 0.9587, 0.5598, 0.8611], ["La", 0.8581, 0.4176, 0.7437], ["O", 0.1399, 0.0684, 0.6442], ["O", 0.4049, 0.5282, 0.5741], ["O", 0.7484, 0.8047, 0.4064], ["La", 0.6559, 0.857, 0.8742], ["O", 0.469, 0.8424, 0.8033], ["O", 0.3838, 0.8795, 0.3025], ["La", 0.1636, 0.1496, 0.4446], ["O", 0.2271, 0.7471, 0.7883], ["O", 0.8031, 0.534, 0.3933], ["O", 0.5036, 0.4985, 0.1406], ["La", 0.6734, 0.8217, 0.2028], ["La", 0.4426, 0.0513, 0.9746], ["O", 0.0746, 0.2589, 0.2298], ["O", 0.0894, 0.8753, 0.06], ["Al", 0.3655, 0.8538, 0.1537], ["O", 0.9758, 0.1479, 0.4435], ["O", 0.2534, 0.4237, 0.0391], ["Al", 0.2846, 0.8884, 0.4057], ["O", 0.2851, 0.9568, 0.0579], ["O", 0.7109, 0.966, 0.0285], ["La", 0.8977, 0.741, 0.7342], ["O", 0.0797, 0.1126, 0.9478], ["O", 0.3054, 0.2381, 0.3348], ["O", 0.0179, 0.8952, 0.7597], ["La", 0.4022, 0.7114, 0.687], ["O", 0.164, 0.9567, 0.3346], ["O", 0.9084, 0.7641, 0.1934], ["O", 0.0029, 0.2661, 0.7553], ["O", 0.8289, 0.596, 0.6214], ["La", 0.4632, 0.3963, 0.7489], ["O", 0.4935, 0.8569, 0.0945], ["La", 0.9177, 0.6834, 0.4287], ["O", 0.3068, 0.0773, 0.8271], ["O", 0.8757, 0.2922, 0.9418], ["O", 0.5797, 0.0575, 0.8051], ["O", 0.9449, 0.0587, 0.1725], ["La", 0.4808, 0.6615, 0.0169], ["La", 0.9378, 0.3693, 0.4113], ["O", 0.1256, 0.3324, 0.52], ["La", 0.6683, 0.4731, 0.2512], ["La", 0.4299, 0.3338, 0.0846], ["O", 0.5331, 0.1128, 0.5143], ["La", 0.6843, 0.241, 0.5413], ["O", 0.5366, 0.2627, 0.277], ["La", 0.6651, 0.5987, 0.5133], ["La", 0.1913, 0.5243, 0.5353], ["O", 0.8525, 0.4489, 0.183], ["O", 0.7646, 0.2443, 0.3288], ["La", 0.8875, 0.6144, 0.0543], ["O", 0.8488, 0.312, 0.5763], ["O", 0.5906, 0.657, 0.3057], ["O", 0.6898, 0.2328, 0.1012], ["O", 0.8449, 0.7836, 0.9186], ["O", 0.5243, 0.7487, 0.5326], ["O", 0.3214, 0.7128, 0.167], ["La", 0.8843, 0.2631, 0.1452], ["O", 0.4916, 0.2567, 0.9205], ["O", 0.0843, 0.5936, 0.0872], ["O", 0.779, 0.0541, 0.5462], ["La", 0.1916, 0.2455, 0.7339], ["La", 0.1243, 0.8408, 0.6002], ["Al", 0.658, 0.1871, 0.2468], ["O", 0.2967, 0.4968, 0.3535], ["La", 0.1186, 0.7275, 0.2077], ["O", 0.6477, 0.0347, 0.2945], ["O", 0.455, 0.5642, 0.8444], ["La", 0.4449, 0.0823, 0.3257]]}, "run_times": ["r²SCAN and HSE06 on the channel's crystal in our DFT code (4 atoms): 11 s on 16 vCPUs (Intel Xeon).", "melt, quench and vibrations of the glass with PET-MAD, 6 runs (95 atoms): 807 to 944 s each on 4 vCPUs (Intel Xeon).", "r²SCAN relaxation of the glass in our DFT code, 6 runs (95 atoms): 131 to 1,472 s each on 16 vCPUs (AMD EPYC, Intel Xeon).", "levels of the glass in our DFT code, once with HSE06 and twice with dielectric-dependent PBE0, 6 runs (95 atoms): 270 to 1,296 s each on 16 vCPUs (AMD EPYC, Intel Xeon).", "melt and quench of the insulator on the channel with PET-MAD, 10 runs (277 atoms): 631 to 1,499 s each on 16 vCPUs (AMD EPYC, Intel Xeon).", "r²SCAN relaxation of the stack in our DFT code, 10 runs (367 atoms): 389 to 1,281 s each on 16 vCPUs (AMD EPYC, Intel Xeon)."]}